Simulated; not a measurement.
{"formula": "ScAuSn", "space_group": "F-43m", "property": "vacancy", "of": {"defect": "Sc vacancy", "charge": 0}, "method": {"name": "r²SCAN supercell, relaxed in a fixed cell", "program": "dft", "known_error": "In 25 pure metals the vacancy's energy was 0.3 eV from the measured one on average and up to 1.1 eV off, and five vacancies other than O's in compounds with a gap were 0.2 to 1.1 eV too low; no alloy or metallic compound was checked, and of magnetic compounds only two oxides, whose O vacancies were 0.3 and 0.9 eV too high."}, "notes": ["It is in a supercell of 60 atoms that repeats every 12.1 Å.", "In the compound the chemical potential of Sc is at most its element's, and wherever it is lower, the vacancy costs less by as much.", "This functional tends to spread holes that may really be localised, with a distortion and a deep level, and no starting structure was made to localise a single one.", "Only the neutral defect was calculated, though in a crystal with a gap a charged one may cost less.", "The values leave out spin–orbit coupling.", "The remaining notes are on the crystal's structure and ground state.", "In an intermetallic compound, boride, carbide or silicide of a transition metal, the gap in r²SCAN can be too wide as well as too narrow.", "With spin–orbit coupling a gap in r²SCAN is usually too narrow, so it needn't be nearer the real one than the gap without."], "caution": "Some of these results are doubtful; see the notes after them.", "structure": {"cell": {"a": 6.464}, "sites": [["Sc", "4a", 0, 0, 0], ["Au", "4c", 0.25, 0.25, 0.25], ["Sn", "4b", 0.5, 0.5, 0.5]], "relaxed_in": "r²SCAN", "starting_structure": "a measured one from the Crystallography Open Database"}, "values": {"formation_energy_with_its_atom_put_in_its_element_eV": 3.09, "the_same_with_no_atom_moved_eV": 3.37, "element_as": "hcp Sc (space group P6_3/mmc, ferromagnetic in r²SCAN, unlike the real metal; the moments lower that metal by about 40 meV per Sc atom)", "change_of_net_moment_muB": null}, "ground_state": {"method": "r²SCAN", "program": "dft", "energy_above_hull_meV_per_atom": 0, "magnetic_order": "none"}, "notes_on_the_results": {"notes": ["Relaxing moves the nearest atoms: 4 Au by 0.05 Å outwards; 6 Sn by 0.09 Å inwards.", "It has no moment in this cell, where both spins share an odd number of electrons equally, though a lone vacancy would have at least one unpaired. The crystal's gap in r²SCAN is 0.23 eV, and the vacancy leaves 3.0 holes in the valence band or near it. Electrons or holes crowd the band of so small a cell, and an estimate of that, 0.41 eV, has been taken off the energy. Even so, the vacancy's energy can lie 0.5 eV from a lone one's.", "A learned potential (PET-OMat) gave DFT its first guess, and found no other low minimum by pushing the atoms around this vacancy."]}, "run_times": {"this_property": ["The learned potential PET-OMat, relaxations of a supercell with a vacancy (59 atoms, 1 defect position): 24 s on 16 vCPUs (Intel Xeon).", "r²SCAN relaxation in a fixed cell, 2 runs (2×2×2 k-mesh, 4 steps): 18 s (60 atoms) and 27 s (59 atoms) on 16 vCPUs (AMD EPYC).", "r²SCAN single point, 3 runs (59 atoms): from 29 s (2×2×2 k-mesh, spin-polarised) to 37 s (3×3×3 k-mesh) on 16 vCPUs (AMD EPYC), summing to 99 s.", "r²SCAN single point, 3 runs: from 4 s (3 atoms, 160 k-points) to 51 s (59 atoms, 2×2×2 k-mesh) on 4 vCPUs (AMD EPYC), summing to 61 s.", "Together these used 49 vCPU-minutes.", "Its runs, timed or not, include those on the perfect crystal, but not any shared ones behind its element's energy."]}}